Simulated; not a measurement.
{"formula": "La3IrAg2", "space_group": "Cmmm", "property": "orbital make-up of the electronic states", "method": {"name": "r²SCAN, with Löwdin's projections of the states", "program": "our DFT code", "known_error": "In our tests on 61 crystals, our DFT code and VASP agreed within 0.05 eV on a centre and 1 point on a share nine times in ten, but another choice of orbitals often changes a share by 10 to 60% of itself, and typically moves a centre by 0.1 eV, or by 0.3 for an early metal's d and 0.7 for a metal's p."}, "notes": ["Our DFT code projects the states on free atoms' orbitals, made orthogonal by Löwdin's method, and our own script averages over energy, so counts and shares are approximate.", "A shell's centre is the mean energy of the middle 80% of its filled states, over all its element's atoms, and its marks are the means around their 10% and 90% points. Its count includes its share of the bonds, so a formally empty shell has one too.", "Energies are from the Fermi level, and states are counted down to −12 eV, or −17 for La 5d. A shell may have gaps between its marks, so its centre is a mean and needn't be a level. Weight in a distant band can pull a mark far out, and the centre too.", "Densities of states are of both spins, and are converged to about 5%, except beside narrow peaks and in dips. Those at the Fermi level are averaged over about 0.1 eV, so beside a steep edge they take in its tail.", "The rest of the states lies in shells that aren't named, such as most elements' outer s, or in no orbital, as between the atoms. Most metals' empty p shells aren't projected on, so their neighbours' counts and shares take in part of that weight.", "The d shell of La is wide enough to take in part of the neighbours' states, so its weight in the filled states and at the Fermi level can be too high.", "The f shell of La is empty in the free atom, so its count is mixed in from other states, and its weight in the filled states and at the Fermi level depends much on the projection.", "These states are calculated without spin–orbit coupling, which would split Ir 5d."], "values": {"filled_shells": {"La 5d": {"electrons_per_atom": 2.3, "centre_eV": -2.15, "lower_mark_eV": -4.7, "upper_mark_eV": -0.2}, "La 4f": {"electrons_per_atom": 0.2, "centre_eV": -1.85, "lower_mark_eV": -4.3, "upper_mark_eV": -0.2}, "Ir 5d": {"electrons_per_atom": 8.0, "centre_eV": -2.46, "lower_mark_eV": -3.2, "upper_mark_eV": -1.6}, "Ag 4d": {"electrons_per_atom": 9.7, "centre_eV": -5.13, "lower_mark_eV": -5.4, "upper_mark_eV": -4.7}}, "states_at_the_fermi_level_per_eV_per_atom": 0.83, "mean_states_per_eV_per_atom_in_ranges_from_the_fermi_level": {"−1.5 to 0 eV": 0.48, "−0.3 to 0 eV": 0.82, "0 to 0.3 eV": 0.85, "0 to 1.5 eV": 1.02}, "shares_at_the_fermi_level_percent": {"La 5d": 60, "Ir 5d": 7, "La 4f": 7, "Ag 4d": 2, "the rest": 23}, "states_at_the_fermi_level_per_eV_per_atom_of_its_element": {"La 5d": 1.01, "La 4f": 0.12, "Ir 5d": 0.37, "Ag 4d": 0.061}}, "structure": {"cell": {"a": 5.195, "b": 15.676, "c": 7.637}, "sites": [["La", "4k", 0, 0, 0.2387], ["La", "8n", 0, 0.3212, 0.2215], ["Ir", "4i", 0, 0.1475, 0], ["Ag", "2b", 0.5, 0, 0], ["Ag", "2c", 0.5, 0, 0.5], ["Ag", "4j", 0, 0.1661, 0.5]], "relaxed_in": "r²SCAN", "starting_structure": "a calculated one from the Alexandria database"}, "ground_state": {"method": "r²SCAN", "program": "our DFT code", "energy_above_hull_meV_per_atom": 56, "magnetic_order": "none"}, "notes_on_the_results": {"notes": ["Within 1.5 eV of the Fermi level the density of states, per eV and atom and averaged over about 0.1 eV, is highest (1.49) at the upper end of that range. Within 1.5 eV of the Fermi level it is lowest (0.24) at −1.25 eV."]}, "run_times": {"this_property": ["Our DFT code, r²SCAN single point with density of states (12 atoms, 245 k-points, 1,521-point k-mesh for the density of states): 49 s on 16 vCPUs (AMD EPYC)."]}}